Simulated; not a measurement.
{"formula": "Al2TeSeCl2", "space_group": "Cm", "property": "orbital make-up of the electronic states", "method": {"name": "r²SCAN+rVV10, with Löwdin's projections of the states", "program": "our DFT code", "known_error": "In our tests on 61 crystals, our DFT code and VASP agreed within 0.05 eV on a centre and 1 point on a share nine times in ten, but another choice of orbitals often changes a share by 10 to 60% of itself, and typically moves a centre by 0.1 eV, or by 0.3 for an early metal's d and 0.7 for a metal's p."}, "notes": ["Our DFT code projects the states on free atoms' orbitals, made orthogonal by Löwdin's method, and our own script averages over energy, so counts and shares are approximate.", "A shell's centre is the mean energy of the middle 80% of its filled states, over all its element's atoms, and its marks are the means around their 10% and 90% points. Its count includes its share of the bonds, so a formally empty shell has one too.", "Energies are from the valence-band top, and states are counted down to −17 eV. A shell may have gaps between its marks, so its centre is a mean and needn't be a level. Weight in a distant band can pull a mark far out, and the centre too.", "The shares of the highest filled and the lowest empty state are means over any states that are degenerate with them. Those within 0.3 eV can differ, since a flatter band nearby can outweigh that state.", "These states are calculated without spin–orbit coupling, which would split Se 4p and Te 5p.", "The remaining notes are on the crystal's structure and ground state.", "The gap in r²SCAN+rVV10 is typically 20 to 30% too narrow, by our tests.", "With spin–orbit coupling a gap in r²SCAN+rVV10 is usually too narrow, so it needn't be nearer the real one than the gap without."], "caution": "Some of these results are doubtful; see the notes after them.", "values": {"filled_shells": {"Al 3p": {"electrons_per_atom": 1.6, "centre_eV": null, "lower_mark_eV": null, "upper_mark_eV": -1.3}, "Te 5s": {"electrons_per_atom": 1.7, "centre_eV": -9.93, "lower_mark_eV": -10.8, "upper_mark_eV": -3.9}, "Te 5p": {"electrons_per_atom": 4.3, "centre_eV": -1.6, "lower_mark_eV": -4.4, "upper_mark_eV": -0.4}, "Se 4p": {"electrons_per_atom": 4.5, "centre_eV": -2.33, "lower_mark_eV": -4.7, "upper_mark_eV": -0.7}, "Cl 3p": {"electrons_per_atom": 5.5, "centre_eV": -2.65, "lower_mark_eV": -4.6, "upper_mark_eV": -1.4}}, "shares_within_0.3_eV_of_the_valence_band_top_percent": {"Te 5p": 61, "Se 4p": 22, "Al 3p": 8, "Cl 3p": 5, "Te 5s": 1, "the rest": 3}, "shares_within_0.3_eV_of_the_conduction_band_bottom_percent": {"Al 3p": 32, "Te 5p": 5, "Se 4p": 5, "Te 5s": 2, "Cl 3p": 2, "the rest": 54}, "shares_of_the_highest_filled_state_percent": {"Te 5p": 71, "Al 3p": 11, "Se 4p": 10, "Cl 3p": 5, "the rest": 2}, "shares_of_the_lowest_empty_state_percent": {"Al 3p": 29, "Te 5p": 7, "Se 4p": 5, "Te 5s": 1, "Cl 3p": 1, "the rest": 56}}, "structure": {"cell": {"a": 14.483, "b": 3.92, "c": 6.773, "beta": 116.82}, "sites": [["Al", "2a", 0, 0, 0], ["Al", "2a", 0.3566, 0, 0.1197], ["Te", "2a", 0.5608, 0, 0.2866], ["Se", "2a", 0.8121, 0, 0.8742], ["Cl", "2a", 0.0516, 0, 0.7547], ["Cl", "2a", 0.2966, 0, 0.3509]], "relaxed_in": "r²SCAN+rVV10", "starting_structure": "a calculated one from the Open Quantum Materials Database"}, "ground_state": {"method": "r²SCAN+rVV10", "program": "our DFT code", "energy_above_hull_meV_per_atom": 34, "magnetic_order": "none"}, "notes_on_the_results": {"notes": ["Part of Al 3p lies far down, among the s bands, which pull its lower mark down to −14.0 eV, and can pull its centre too, which comes out at −5.61 eV, so neither is given as a value.", "The rest of the states lies in shells that aren't named, such as most elements' outer s, or in no orbital, as between the atoms. At the conduction-band bottom it is so large that the named shells are a poor description."]}, "run_times": {"this_property": ["Our DFT code, r²SCAN+rVV10 single point with density of states (6 atoms, 196 k-points, 2,025-point k-mesh for the density of states): 26 s on 16 vCPUs (Intel Xeon)."]}}